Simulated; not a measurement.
{"formula": "ZrRhIrSn", "space_group": "F-43m", "property": "Mössbauer parameters", "of": {"nucleus": "119Sn"}, "method": {"name": "r²SCAN", "program": "dft", "known_error": "In our tests its isomer shifts missed 27 measured ones by 0.12 mm/s on average, and its splittings were typically a quarter off, and too large for tin(II)."}, "notes": ["The parameters are for atoms at rest. Velocities are for the γ ray of 23.87 keV. The splitting has the sign of eQVzz, for the excited level's tabulated quadrupole moment Q of −132 mb (Stone, IAEA, INDC(NDS)-0833, 2021).", "The hyperfine field rests on the calculated magnetic order, leaves out its orbital and dipolar parts, and isn't given as a value. At Sb in Pd₂MnSb it was 15% too large (Phys. Rev. C 13, OSTI 7362589).", "The isomer shift is against CaSnO₃ or SnO₂, from the density at the nucleus by a straight line that is fitted to the measured shifts of 27 sites. How well it ranks similar crystals hasn't been tested.", "Spin–orbit coupling is left out, which can move the gradients at and beside Ir and Sn. In our tests it moved some heavy elements' by next to nothing, and Bi's in Bi₂Se₃ by over half.", "The gradients are those of the magnetic state, whose order, uneven filling of the orbitals or slight distortion can give a site a gradient or an asymmetry that the structure's symmetry forbids.", "The remaining notes are on the crystal's structure and ground state.", "The magnetic orders were compared without spin–orbit coupling, which is strong on Rh, and can change which is lowest."], "caution": "The crystal's structure or ground state is in some doubt; see the notes after the results.", "structure": {"cell": {"a": 6.509}, "sites": [["Zr", "4a", 0, 0, 0], ["Rh", "4c", 0.25, 0.25, 0.25], ["Ir", "4d", 0.75, 0.75, 0.75], ["Sn", "4b", 0.5, 0.5, 0.5]], "relaxed_in": "r²SCAN", "starting_structure": "a calculated one from the Alexandria database"}, "values": {"sites": {"Sn": {"isomer_shift_mm_per_s": 1.24, "quadrupole_splitting_mm_per_s": -0.02, "Vzz_1e21_V_per_m2": 0.198, "asymmetry": 0, "Vzz_axis": "along ⟨111⟩ (along its bonds to Ir and Rh)", "contact_hyperfine_field_T": null}}}, "ground_state": {"method": "r²SCAN", "program": "dft", "energy_above_hull_meV_per_atom": 106, "magnetic_order": "antiferromagnetic"}, "notes_on_the_results": {"notes": ["At Sn the calculation gives a contact hyperfine field of size 9.1 T.", "By Löwdin's projections, Sn's valence shell holds 1.30 s and 2.93 p electrons, of which the p orbital along the axis of Vzz holds 0.97 electrons, and the two across it 0.98 each on average. These counts move charge from anions to cations, so they compare only between sites with like neighbours, and to about 0.03 electron. In our tests an imbalance of under 0.2 electron followed the gradient poorly. In a few test crystals an s electron was worth about +3.6 mm/s of shift, and a p electron −0.4.", "The structure's symmetry would allow no gradient at Sn, but the magnetic order, or a distortion too slight to be shown, breaks that symmetry.", "The remaining notes are on the crystal's structure and ground state.", "DFT often gives a metal weak moments that the real one lacks, so this one's may not be real.", "Spin–orbit coupling takes the ground state's density of states at the Fermi level from 0.32 to 0.21 per eV per atom."]}, "run_times": {"this_property": ["r²SCAN single point with electric field gradients, 2 runs (8 atoms, spin-polarised): 40 s (1,372 k-points) and 68 s (2,916 k-points) on 16 vCPUs (Intel Xeon).", "r²SCAN single point (8 atoms, 1,728 k-points, spin-polarised): 47 s on 16 vCPUs (Intel Xeon).", "Together these used 41 vCPU-minutes."]}}